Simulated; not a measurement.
{"formula": "C20H17ClN2O4", "space_group": "P1", "property": "relaxed structure and formation energy", "method": {"name": "r²SCAN+rVV10", "program": "dft", "known_error": "On molecular and organic crystals with hydrogen in our tests, none with a Hubbard U, it put 14 formation energies 0.1 eV per atom below their measured enthalpies, and made volumes 5% too small, on average. Its competing phases and elements may have used any of our builds. Put on one zero, their energies agreed within 0.13 meV per atom in nine of ten, but about one magnetic run in fifty ended in another state."}, "notes": ["The hull is built from a list of measured and predicted phases of these elements, in the same method. Most of those were relaxed by a learned potential and then loosely by DFT, which in a few left the potential's cell as it was.", "The formation energy leaves out zero-point energy, which matters with so much hydrogen, and in our tests those of compounds rich in N–H bonds lay 0.06 to 0.19 eV per atom below their measured enthalpies.", "The cohesive energy is relative to free atoms, and not to free molecules.", "An organic compound can lie far above the hull and still keep, since its bonds change only over high barriers.", "The groups are judged by their atoms' distances, and leave out bonds to metals.", "A label such as C1 counts that element's sites, in the structure's order.", "The formation energy is relative to graphite, H₂ molecules, O₂ molecules, N₂ molecules and Cl₂ molecules.", "Our list of phases has no other structure of this formula, so none was compared.", "In a crystal of molecules, the gap in r²SCAN+rVV10 was typically 35 to 45% narrower than by G₀W₀ in our tests."], "values": {"formation_energy_eV_per_atom": -0.052, "energy_above_hull_meV_per_atom": 385, "cohesive_energy_eV_per_atom": 4.97, "band_gap_eV": 3.44, "gap_is_direct": false, "least_direct_gap_eV": 3.48, "density_g_per_cm3": 1.53, "volume_Å3_per_atom": 9.52, "magnetic_order": "none", "covalent_groups_of_non_metals_per_formula_unit": {"C20H17N2": 1, "ClO4": 1}, "dimensions_of_bonding": 0, "is_polar": true, "nearest_neighbours_Å": {"H–N": 1.03, "C–H": 1.08, "C–N": 1.34, "C–C": 1.39, "O–Cl": 1.44}, "neighbours": {"C1, C2, C3, C6, C8, C10, C11, C14, C15, C16, C17, C18, C19 and C20": "1 H at 1.08 to 1.09 Å and 2 C at 1.39 to 1.41 Å (C–C–C 116 to 122°)", "C4 and C9": "3 C at 1.39 to 1.50 Å", "C5": "2 H at 1.09 Å (107° apart), 1 N at 1.46 Å and 1 C at 1.50 Å (N–C–C 115°)", "C7": "2 N at 1.34 and 1.35 Å and 1 C at 1.45 Å", "C12 and C13": "2 C at 1.39 to 1.40 Å and 1 N at 1.38 to 1.39 Å", "H1, H2, H3, H4, H5, H6, H7, H8, H10, H11, H12, H13, H14, H15, H16 and H17": "1 C at 1.08 to 1.09 Å", "H9": "1 N at 1.03 Å, facing 1 O at 1.75 Å (N–H···O 176°)", "O1, O2, O3 and O4": "1 Cl at 1.44 to 1.47 Å", "N1": "3 C (1 at 1.35, 1 at 1.39 and 1 at 1.46 Å)", "N2": "1 H at 1.03 Å and 2 C at 1.34 and 1.38 Å (C–N–C 110°)", "Cl": "4 O (1 at 1.44, 2 at 1.45 and 1 at 1.47 Å)"}, "lowest_mixture_of_other_formulas": [{"formula": "C", "share_of_atoms": 0.443}, {"formula": "H2O", "space_group": "R-3", "share_of_atoms": 0.204, "formation_energy_eV_per_atom": -1.067, "structure_is_from": "the Materials Project"}, {"formula": "NH3·H2O", "space_group": "Pbca", "share_of_atoms": 0.159, "formation_energy_eV_per_atom": -0.675}, {"formula": "NH4Cl", "space_group": "P-43m", "share_of_atoms": 0.136, "formation_energy_eV_per_atom": -0.706, "structure_is_from": "the Materials Project"}, {"formula": "CH4", "space_group": "I-43m", "share_of_atoms": 0.057, "formation_energy_eV_per_atom": -0.258, "structure_is_from": "the Materials Project"}], "energy_above_that_mixture_meV_per_atom": 385}, "measured": ["Measured at an unlisted temperature: a = 5.711 Å, b = 9.011 Å, c = 9.451 Å, α = 70.55°, β = 81.02° and γ = 85.82° (Wang et al., CrystEngComm, 2011; COD 7206749). The relaxed volume is 7.5% smaller. In the measured cell, the relaxed fractional coordinates put every atom but H within 0.15 Å of its measured place, and every H within 0.35 Å. A measured place of H is often rough, above all where it was found with X-rays, which hardly see H and put it too near the atom that it is bonded to.", "Measured: volume 10.29 Å³/atom (296 K, diffraction)."], "structure": {"cell": {"a": 5.442, "b": 8.933, "c": 9.287, "alpha": 70.06, "beta": 81.19, "gamma": 84.18}, "sites": [["C", "1a", 0, 0, 0], ["C", "1a", 0.0327, 0.3473, 0.5926], ["C", "1a", 0.1155, 0.0985, 0.1924], ["C", "1a", 0.1469, 0.0954, 0.0406], ["C", "1a", 0.2751, 0.445, 0.9745], ["C", "1a", 0.278, 0.5937, 0.1562], ["C", "1a", 0.3416, 0.183, 0.9273], ["C", "1a", 0.3708, 0.6235, 0.2743], ["C", "1a", 0.3881, 0.4728, 0.1007], ["C", "1a", 0.5767, 0.5333, 0.3373], ["C", "1a", 0.5925, 0.3823, 0.1641], ["C", "1a", 0.623, 0.3625, 0.8008], ["C", "1a", 0.669, 0.2328, 0.7465], ["C", "1a", 0.687, 0.4133, 0.2816], ["C", "1a", 0.7781, 0.4896, 0.7501], ["C", "1a", 0.7802, 0.9207, 0.2578], ["C", "1a", 0.8155, 0.9147, 0.1083], ["C", "1a", 0.8745, 0.2224, 0.6411], ["C", "1a", 0.933, 0.0105, 0.3001], ["C", "1a", 0.9845, 0.4788, 0.645], ["H", "1a", 0.0288, 0.9933, 0.8844], ["H", "1a", 0.1122, 0.5743, 0.6032], ["H", "1a", 0.086, 0.4053, 0.0156], ["H", "1a", 0.1982, 0.3429, 0.5124], ["H", "1a", 0.1186, 0.6641, 0.1065], ["H", "1a", 0.2377, 0.1651, 0.2271], ["H", "1a", 0.2619, 0.5566, 0.8783], ["H", "1a", 0.2824, 0.7169, 0.3175], ["H", "1a", 0.4764, 0.0156, 0.8166], ["H", "1a", 0.6497, 0.5563, 0.4296], ["H", "1a", 0.6779, 0.2866, 0.1233], ["H", "1a", 0.6366, 0.8545, 0.3429], ["H", "1a", 0.7005, 0.8415, 0.0764], ["H", "1a", 0.7413, 0.5918, 0.7892], ["H", "1a", 0.8468, 0.3426, 0.3301], ["H", "1a", 0.9124, 0.1195, 0.6036], ["H", "1a", 0.9096, 0.0102, 0.4181], ["O", "1a", 0.0573, 0.8456, 0.6986], ["O", "1a", 0.3666, 0.0229, 0.5437], ["O", "1a", 0.4186, 0.7465, 0.5763], ["O", "1a", 0.4484, 0.8355, 0.7853], ["N", "1a", 0.414, 0.3286, 0.9111], ["N", "1a", 0.4892, 0.1261, 0.8265], ["Cl", "1a", 0.3216, 0.8635, 0.6489]], "relaxed_in": "r²SCAN+rVV10", "before_relaxation": {"source": "a measured one from the Crystallography Open Database", "space_group": "P1", "cell": {"a": 5.711, "b": 9.011, "c": 9.451, "alpha": 70.55, "beta": 81.02, "gamma": 85.82}, "sites": [["C", "1a", 0, 0, 0], ["C", "1a", 0.0002, 0.3415, 0.5987], ["C", "1a", 0.1081, 0.0954, 0.1894], ["C", "1a", 0.1415, 0.0944, 0.0396], ["C", "1a", 0.2798, 0.4422, 0.972], ["C", "1a", 0.2808, 0.5861, 0.1536], ["C", "1a", 0.3363, 0.1791, 0.9301], ["C", "1a", 0.3625, 0.6146, 0.2718], ["C", "1a", 0.3846, 0.4684, 0.0984], ["C", "1a", 0.549, 0.5271, 0.3349], ["C", "1a", 0.5709, 0.3812, 0.1623], ["C", "1a", 0.6106, 0.3573, 0.8021], ["C", "1a", 0.6526, 0.2272, 0.7532], ["C", "1a", 0.6532, 0.4109, 0.2812], ["C", "1a", 0.7628, 0.4842, 0.7487], ["C", "1a", 0.7841, 0.9214, 0.2492], ["C", "1a", 0.8201, 0.9161, 0.1038], ["C", "1a", 0.8485, 0.2169, 0.6486], ["C", "1a", 0.9302, 0.0111, 0.2914], ["C", "1a", 0.9556, 0.4729, 0.6462], ["H", "1a", 0.0268, 0.9933, 0.9026], ["H", "1a", 0.0603, 0.5558, 0.6069], ["H", "1a", 0.1174, 0.4092, 0.0089], ["H", "1a", 0.1363, 0.3378, 0.5315], ["H", "1a", 0.1549, 0.6464, 0.1105], ["H", "1a", 0.2071, 0.1536, 0.2192], ["H", "1a", 0.276, 0.5415, 0.8901], ["H", "1a", 0.291, 0.6931, 0.3086], ["H", "1a", 0.4445, 0.0289, 0.8153], ["H", "1a", 0.605, 0.5466, 0.4142], ["H", "1a", 0.6424, 0.3021, 0.1263], ["H", "1a", 0.6622, 0.8649, 0.3192], ["H", "1a", 0.7227, 0.8558, 0.0754], ["H", "1a", 0.735, 0.5717, 0.7808], ["H", "1a", 0.7797, 0.3516, 0.3244], ["H", "1a", 0.8753, 0.1308, 0.6144], ["H", "1a", 0.9064, 0.0137, 0.3901], ["O", "1a", 0.0728, 0.8402, 0.7001], ["O", "1a", 0.3552, 0.0208, 0.5452], ["O", "1a", 0.4055, 0.7512, 0.5733], ["O", "1a", 0.4403, 0.84, 0.7739], ["N", "1a", 0.4096, 0.3241, 0.9112], ["N", "1a", 0.477, 0.121, 0.8338], ["Cl", "1a", 0.3189, 0.864, 0.6445]]}}, "notes_on_the_results": {"notes": ["DFT reaches this structure both by itself and after a learned potential has taken the relaxation's first steps. No distortion of lower symmetry was looked for, except any that an order of spins or orbitals brings, so the crystal may be unstable against one.", "Its volume ends 8% smaller than in the measured structure from which it began. The calculation leaves out thermal and zero-point expansion.", "The strongest bonds, judged by their lengths, form separate C₂₀H₁₇N₂ and ClO₄ groups, and the shortest contact between those is H–O at 1.75 Å. Between atoms other than H it is O–N at 2.78 Å.", "No moments survive from a start with parallel spins.", "The band gap is indirect, from the zone-boundary point k = (0, 0, 0.5) to a point near k = (0.31, 0.37, −0.28). The least direct gap lies at the zone-boundary point k = (0.5, 0, 0.5). Here k is in the reciprocal axes of the conventional cell."]}, "run_times": {"relaxation_and_ground_state": ["The learned potential PET-MAD, first guess at the structure, which DFT may not use (44 atoms): 40 s on 4 vCPUs (AMD EPYC).", "r²SCAN+rVV10 single point, 2 runs (44 atoms, 24 k-points, spin-polarised): 19 to 22 s each on 16 vCPUs (AMD EPYC).", "r²SCAN+rVV10 relaxation, 4 runs (44 atoms): from 14 s (30 k-points, 2 steps) to 40 s (24 k-points, 12 steps) on 16 vCPUs (AMD EPYC), summing to 1.8 min.", "r²SCAN+rVV10 single point with band energies, 3 runs (44 atoms, 30 k-points): from 17 s (bands at 15 k-points) to 33 s (bands at 114 k-points) on 16 vCPUs (AMD EPYC), summing to 79 s.", "Together these used 64 vCPU-minutes."]}}